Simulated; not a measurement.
{"what": "The least recoil energy that knocks Ir off a surface, as in sputtering and in the ion step of plasma atomic layer etching", "surface": "bare IrO₂(110)", "kick": "It's given to the Ir atom, along the outward normal.", "series": "Other records change the material, its ending, the modifier, its coverage, the kicked atoms or the angle.", "method": "Born–Oppenheimer molecular dynamics in plane-wave PAW DFT, with r²SCAN in VASP, a cutoff of 400 eV and no dipole correction. It has a shifted 2×2 mesh, Gaussian smearing of 0.2 eV, whose free energy it follows, and the PAW files Ir and O.", "search": "The kicked atoms are given one common velocity, and the rest start still, at 0 K. Velocity Verlet moves them on VASP's forces, with no thermostat and a time step that keeps each move under about 0.1 Å. As bonds stretch, the electrons are solved again from spin-polarised starts, and a lower state is taken. A trial near the threshold then goes back to about where that state became the lower. The energy that it still gains is added to the outward motion of the kicked atoms and their ligands. A trial ends once the leading atom has turned back, or has come clear, with whatever it carries, by 2.5 Å more than the covalent radii's sum and at least 4 Å, or by 0.8 Å less once it's over the whole slab and pulled by under 0.2 eV/Å. One that does neither in 1.6 ps or 700 steps, or that nears the slab's next image, counts as not leaving. One that is clear counts as leaving if it has energy to spare. That is its kinetic energy along the normal, less the binding that remains and the numerical drift of the total energy, of which a hot molecule, or one with atoms that weren't kicked, is charged only its rise's share. The binding comes from the slab and the fragment calculated apart, each neutral and as it stands. Kicks are tried until one that takes it off and one that doesn't lie within 6%. That assumes that a stronger kick never does less, which can fail where the atom runs into others or can take them with it.", "limits": "This is one site and one direction, and counts only the first flight. What leaves is taken to be neutral, and the electrons stay in their lowest state that was found. Their total spin is free to change, which a real flight may be too quick for, and would then cost more. There are no vibrations, which would spread the threshold, and no spin–orbit coupling, which would lower it for a heavy open-shell atom. It isn't the ion energy at which sputtering begins, since an ion passes on only part of its energy, and that has to be turned outwards.", "check_against_measurements": "Three thresholds in r²SCAN were checked against electron-beam damage. A threshold's largest part is the energy to free an atom, which was checked by 24 elements' cohesive energies, without zero-point or spin–orbit terms. In r²SCAN those are a mean of 0.36 eV (6%) off, and the differences between elements 0.51 eV (25%), of which 94% have the right sign. The three thresholds meet the marks that were set beforehand, and those differences miss theirs, of 20%. Neither check has a surface of this sort, so it's unchecked.", "slab": "Ir₃₆O₇₂, over 120 Å². The slab was cut from the bulk crystal, with 3 trilayers. The lowest is held at the bulk's places. This thin slab shears by about 0.2 Å across its rows, which a thick one may not. Its lattice is r²SCAN+rVV10's, from our DFT code. Its free atoms were relaxed in r²SCAN in VASP, to a largest force of 0.03 eV/Å.", "threshold_in_r²SCAN": {"no_threshold": "The search was stopped unfinished, for want of computing time. A kick of 12.29 eV took the Ir off, as Ir. The threshold may be much lower."}, "doubts": ["Some of these results are doubtful; see the notes after them."], "the_kicked_atoms": {"about": "In r²SCAN, before the kick. Bonds are judged by distance, up to 1.25 times the covalent radii's sum, but none is counted between a compound's cations, and only one for an H on a non-metal. Bader's charges scatter by about 0.1 e between like atoms.", "kicked_mass_Da": 192.2, "depth_of_the_Ir_under_the_highest_atom_Å": 1.27, "bonds_to_the_rest_Å": {"Ir–O": [1.94, 1.99, 1.99, 2.0, 2.0]}, "Bader_charges_e": {"the_kicked_Ir": 1.53, "mean_of_the_atoms_that_hold_it": {"O": -0.85}}}, "frozen_removal_energy": {"about": "The energy to take the kicked atoms far away with every atom frozen, theirs and the slab's, as single points on the r²SCAN structure. The slab and the free atoms are each neutral, and each the lowest that a few starting spins led to. The other methods start from r²SCAN's electronic states, and only rVV10 has long-range dispersion. Nothing relaxes, so it's more than a desorption energy.", "eV": {"r²SCAN": 9.7, "r²SCAN+rVV10": 10.09, "PBEsol": 10.26, "RPBE": 7.65}, "the_methods": "agree that it costs energy", "spread_eV": 2.61, "spread_%_of_r²SCAN's": 26.9, "moments_in_r²SCAN_μB": {"free Ir": 3, "the slab that is left": 0.98}, "note": "The slab that is left has 0.0 μB in PBEsol and 0.6 μB in RPBE."}, "trials_in_r²SCAN": [{"kick_eV": 12.29, "outcome": "Ir leaves", "after_fs": 225, "steps_calculated": 81, "highest_rise_Å": 4.05, "kinetic_energy_along_the_normal_eV": 1.07, "binding_that_remains_eV": 0.32, "spare_eV": 0.76, "gained_by_changes_of_spin_state_eV": 0.09, "drift_of_the_total_energy_%_of_the_kick": -0.2}, {"kick_eV": 13.88, "outcome": "Ir leaves", "after_fs": 184, "steps_calculated": 69, "highest_rise_Å": 4.23, "kinetic_energy_along_the_normal_eV": 2.7, "binding_that_remains_eV": 0.35, "spare_eV": 2.39, "gained_by_changes_of_spin_state_eV": 0.01, "drift_of_the_total_energy_%_of_the_kick": -0.3}], "the_slowest_flight_that_left": {"about": "In r²SCAN, after the kick of 12.29 eV. The rise, the kinetic energy and the pull are along the normal, for the centre of mass of the kicked atoms with any ligands that hung on them, less any that have broken away. Their moment is that within the PAW spheres, which hold only part of it.", "columns": ["fs", "rise_Å", "kinetic_energy_eV", "the_cell's_potential_energy_eV", "pull_back_eV_per_Å", "moment_μB"], "rows": [[15.73, 0.54, 10.87, 1.31, 4.09, 1.07], [32.88, 1.07, 8.54, 2.79, 4.91, 1.23], [50.88, 1.56, 5.88, 5.06, 5.4, 1.53], [71.88, 2.02, 4.03, 6.46, 3.64, 2.36], [98.88, 2.51, 2.68, 8.21, 2.05, 2.82], [134.88, 3.03, 1.65, 9.43, 1.54, 2.94], [176.87, 3.53, 1.26, 9.58, 0.49, 2.71], [221.87, 4.02, 1.07, 9.32, 0.2, 2.64]], "hardest_pull_eV_per_Å": 5.85, "at_a_rise_of_Å": 1.48, "as_Ir_comes_clear": {"angle_from_the_normal_deg": 3, "kinetic_energy_of_its_sideways_motion_eV": 0.0, "kinetic_energy_of_the_slab_eV": 1.85, "largest_move_of_an_atom_of_the_slab_Å": 0.35}}, "tests_of_the_method": {"The frozen removal energy in r²SCAN on a Γ-centred 3×3 mesh": {"eV": 9.68, "difference_eV": -0.02, "difference_%": -0.2}}, "structure": {"about": "In Å, with atoms counted from 0.", "cell": [[11.395, 0.0, 0.0], [-4.374, 10.522, 0.0], [0.0, 0.0, 22.7]], "symbols": ["O", "O", "O", "O", "O", "O", "Ir", "Ir", "Ir", "Ir", "Ir", "Ir", "Ir", "Ir", "Ir", "Ir", "Ir", "Ir", "O", "O", "O", "O", "O", "O", "O", "O", "O", "O", "O", "O", "O", "O", "O", "O", "O", "O", "O", "O", "O", "O", "O", "O", "Ir", "Ir", "Ir", "Ir", "Ir", "Ir", "Ir", "Ir", "Ir", "Ir", "Ir", "Ir", "O", "O", "O", "O", "O", "O", "O", "O", "O", "O", "O", "O", "O", "O", "O", "O", "O", "O", "O", "O", "O", "O", "O", "O", "Ir", "Ir", "Ir", "Ir", "Ir", "Ir", "Ir", "Ir", "Ir", "Ir", "Ir", "Ir", "O", "O", "O", "O", "O", "O", "O", "O", "O", "O", "O", "O", "O", "O", "O", "O", "O", "O"], "positions": [[6.139, 3.507, 2.0], [8.767, 1.754, 2.0], [3.51, 5.261, 2.0], [0.0, 0.0, 2.0], [-1.746, 8.768, 2.0], [0.882, 7.015, 2.0], [4.383, 0.877, 3.21], [2.638, 9.645, 3.21], [1.755, 2.63, 3.21], [5.266, 7.892, 3.21], [7.894, 6.138, 3.21], [-0.873, 4.384, 3.21], [7.453, 2.63, 3.21], [10.081, 0.877, 3.21], [4.824, 4.384, 3.21], [-3.06, 9.645, 3.21], [-0.432, 7.892, 3.21], [2.196, 6.138, 3.21], [6.369, 1.006, 3.21], [4.623, 9.774, 3.21], [3.741, 2.76, 3.21], [7.251, 8.021, 3.21], [-1.516, 6.267, 3.21], [1.112, 4.514, 3.21], [8.537, 4.255, 3.21], [-0.23, 2.501, 3.21], [5.908, 6.008, 3.21], [2.398, 0.747, 3.21], [0.652, 9.516, 3.21], [3.28, 7.762, 3.21], [6.139, 3.507, 4.419], [8.767, 1.754, 4.419], [3.51, 5.261, 4.419], [0.0, 0.0, 4.419], [-1.746, 8.768, 4.419], [0.882, 7.015, 4.419], [7.742, 5.91, 5.138], [-1.025, 4.157, 5.138], [5.113, 7.663, 5.138], [1.602, 2.401, 5.138], [4.231, 0.649, 5.138], [2.485, 9.418, 5.138], [6.092, 3.438, 6.392], [8.72, 1.684, 6.392], [3.464, 5.192, 6.392], [6.974, 10.453, 6.392], [-1.792, 8.699, 6.392], [0.836, 6.945, 6.392], [9.163, 5.194, 6.365], [0.396, 3.44, 6.365], [6.535, 6.948, 6.365], [3.024, 1.686, 6.365], [1.278, 10.455, 6.365], [3.906, 8.701, 6.365], [8.078, 3.569, 6.483], [-0.689, 1.815, 6.483], [5.45, 5.322, 6.483], [1.94, 0.061, 6.483], [0.194, 8.83, 6.483], [2.822, 7.076, 6.483], [-1.148, 6.818, 6.285], [1.48, 5.064, 6.285], [7.618, 8.572, 6.285], [4.108, 3.311, 6.285], [6.736, 1.557, 6.285], [4.991, 10.325, 6.285], [7.959, 6.235, 7.595], [-0.808, 4.481, 7.595], [5.33, 7.988, 7.595], [1.82, 2.727, 7.595], [4.448, 0.974, 7.595], [2.702, 9.742, 7.595], [-1.855, 8.606, 8.362], [0.773, 6.852, 8.362], [6.913, 10.36, 8.362], [3.402, 5.099, 8.362], [6.03, 3.345, 8.362], [8.658, 1.591, 8.362], [7.779, 5.966, 9.507], [-0.988, 4.213, 9.508], [5.151, 7.72, 9.508], [1.641, 2.459, 9.508], [4.269, 0.705, 9.508], [2.523, 9.474, 9.508], [-0.546, 7.721, 9.608], [2.082, 5.968, 9.608], [-3.174, 9.475, 9.608], [4.711, 4.214, 9.608], [7.338, 2.46, 9.608], [9.967, 0.707, 9.608], [-1.631, 6.096, 9.678], [0.998, 4.342, 9.678], [7.137, 7.85, 9.678], [3.626, 2.589, 9.678], [6.254, 0.834, 9.678], [4.508, 9.603, 9.678], [0.541, 9.35, 9.559], [3.17, 7.597, 9.558], [2.287, 0.582, 9.559], [5.797, 5.843, 9.558], [8.426, 4.089, 9.559], [-0.341, 2.336, 9.558], [-1.839, 8.63, 10.782], [0.789, 6.876, 10.782], [6.928, 10.383, 10.782], [3.417, 5.122, 10.782], [6.046, 3.368, 10.782], [8.674, 1.615, 10.782]], "held_atoms": [0, 1, 2, 3, 4, 5, 6, 7, 8, 9, 10, 11, 12, 13, 14, 15, 16, 17, 18, 19, 20, 21, 22, 23, 24, 25, 26, 27, 28, 29, 30, 31, 32, 33, 34, 35], "kicked_atoms": [78], "direction_of_the_kick": [0, 0, 1], "moves_of_over_0.2_Å_by_the_end_of_the_trial_at_12.29_eV": {"O 36": [0.2, 0.29, 0.03], "O 40": [0.14, 0.2, -0.01], "O 70": [-0.13, -0.19, -0.02], "Ir 78": [0.04, 0.06, 4.05], "O 90": [0.2, 0.06, 0.09], "O 92": [-0.02, 0.2, 0.08], "O 99": [-0.18, -0.01, 0.24], "O 100": [0.06, -0.16, 0.24], "O 102": [0.12, 0.18, 0.09], "O 103": [0.1, 0.22, 0.16], "O 104": [0.16, 0.17, 0.16], "O 105": [-0.11, -0.21, 0.17], "O 106": [-0.12, -0.17, 0.1], "O 107": [-0.15, -0.18, 0.17]}}, "notes_on_the_results": {"doubts": ["r²SCAN gives this metal's slab magnetic moments once the kicked atoms are gone, which the real one probably lacks."]}, "run_times": ["r²SCAN relaxation in VASP (108 atoms): 3,712 s on 32 vCPUs (AMD EPYC).", "single point in VASP (r²SCAN), 6 runs (107 to 108 atoms): 465 to 4,325 s each on 32 vCPUs (AMD EPYC, Intel Xeon).", "single points of a free atom or molecule in VASP, in several spin states (r²SCAN) (1 atoms): 1,079 s on 16 vCPUs (AMD EPYC).", "a leg of a r²SCAN trajectory in VASP, 16 runs (108 atoms): 4,833 to 16,964 s each on 32 vCPUs (AMD EPYC, Intel Xeon).", "single points in VASP (r²SCAN, r²SCAN+rVV10, PBEsol, RPBE), 2 runs (107 to 108 atoms): 899 to 2,350 s each on 32 vCPUs (Intel Xeon).", "single points of a free atom or molecule in VASP, in several spin states (r²SCAN, r²SCAN+rVV10, PBEsol, RPBE) (1 atoms): 1,792 s on 16 vCPUs (AMD EPYC).", "r²SCAN single point in VASP, with Bader's charges by critic2 (108 atoms): 451 s on 32 vCPUs (AMD EPYC)."]}